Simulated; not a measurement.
{"formula": "LiAg2PS4", "space_group": "I-42m", "property": "self-trapping of a carrier as a small polaron", "of": {"carrier": "electron"}, "method": {"name": "r²SCAN supercell at one k-point, searched from several distortions in PBEsol, with the carrier's self-interaction avoided by taking its energy from an orbital of the distorted, neutral cell and its forces from a run with a twentieth of it, and corrected for the cell's size", "program": "VASP 6.6.1, with our DFT code for the permittivities, and pydefect 0.10.1 for the correction", "known_error": "In 34 cases in oxides and halides, of which only three were free holes, it agreed with measurement on whether a carrier traps itself."}, "notes": ["The supercell has 48 atoms, and its images lie 10.4 Å apart. In that cell, at one mean-value k-point, away from Γ, VASP relaxed two starting distortions with PBEsol, and then with r²SCAN the lowest that stayed localised. In r²SCAN, at that k-point, the undistorted cell's lowest empty orbital is 50% on S, 28% on P and 17% on Ag, counting only what lies within spheres about the atoms, which would miss much of it if it is s-like. The electron's level is the energy of the lowest empty orbital of the distorted, neutral cell.", "The remaining notes are on the crystal's structure and ground state.", "r²SCAN puts Cu's and Ag's filled d levels too high, so such a compound's gap is typically 0.6 to 1.1 eV too narrow, and can close."], "caution": "Some of these results are doubtful; see the notes after them.", "values": {"trapping_energy_eV": null}, "structure": {"cell": {"a": 5.605, "c": 10.832}, "sites": [["Li", "2a", 0, 0, 0], ["Ag", "4d", 0, 0.5, 0.25], ["P", "2b", 0, 0, 0.5], ["S", "8i", 0.2147, 0.2147, 0.393]], "relaxed_in": "r²SCAN", "starting_structure": "a calculated one from the Open Quantum Materials Database"}, "ground_state": {"method": "r²SCAN", "program": "our DFT code", "energy_above_hull_meV_per_atom": 22, "magnetic_order": "none"}, "notes_on_the_results": {"notes": ["The numbers below aren't settled, and the electron may not be trapped at all, since it is spread over many atoms, and bound only by the correction for the cell's size.", "The electron may trap itself, but gains only 0.07 eV over a free one at the conduction-band bottom, which is within this method's error. Its level lies 0.59 eV below that edge, and the distortion costs 0.52 eV of that. In this small cell the electron is on the verge of spreading out, so these numbers are for the lowest-energy structure in which it stayed localised. The true polaron may be a little wider, with a slightly different energy, and its level's depth is less certain than usual.", "22% of its orbital is on one P, with 46% in all on four S nearby. The P's 4 bonds to S, of 2.05 Å, lengthen by 0.11 Å.", "These energies already include pydefect's correction for the cell's small size, mostly for the ions' polarisation beyond it. It lowers the electron's energy by 0.11 eV and deepens its level by 0.22 eV, but those parts depend on the supercell, and only the totals belong to the crystal. The correction uses a high-frequency permittivity of 5.2 to 6.2 by axis, and a static permittivity of 8.2 to 8.6 by axis.", "Starting from a distortion around Ag didn't leave the electron there in PBEsol.", "Hopping barrier: not settled, since the carrier's equivalent sites lie too far apart for this cell."]}, "run_times": {"this_property": ["Our DFT code, r²SCAN single point (8 atoms, 75 k-points): 4 s on 4 vCPUs (AMD EPYC).", "Our DFT code, r²SCAN DFPT Γ-point phonons, permittivity and Born charges with their ground state (8 atoms, 5×5×5 k-mesh, further k-points of its own for the field's response): 17 s on 16 vCPUs (AMD EPYC).", "pydefect, finite-size charge corrections, 2 runs: 3 to 4 s each on 4 vCPUs (AMD EPYC)."]}}